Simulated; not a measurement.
{"formula": "Sn", "space_group": "Fm-3m", "property": "surface energy and work function", "of": {"face": "(1 1 0)", "termination": "half a plane of Sn, with Sn at 1.69 Å beneath it as cut"}, "method": {"name": "r²SCAN on a slab", "program": "dft"}, "notes": ["The cut leaves half of one plane on each side, and a face that ends in a whole plane can have very different values.", "The cut breaks 37.1 Sn–Sn (3.38 Å) bonds per nm², for the two new faces together.", "The slab is bare and stoichiometric. A learned potential (PET-OMat) chose its cut and starting positions, from which r²SCAN relaxed it.", "The values leave out spin–orbit coupling.", "The remaining notes are on the crystal's structure and ground state.", "r²SCAN puts grey tin, the reference for Sn, about 0.1 eV per atom too far below white tin, the metal (against the real difference in Mehl et al., arXiv:2010.07168). So a metal's formation energy can be about 0.1 eV too high for each Sn atom, as our fit to measured intermetallics also finds, with a wide scatter. That changes its energy above the hull only where elemental Sn is a competing phase."], "caution": "Some of these results are doubtful; see the notes after them.", "values": {"surface_energy_J_per_m2": null, "work_function_eV": null}, "structure": {"cell": {"a": 4.781}, "sites": [["Sn", "4a", 0, 0, 0]], "relaxed_in": "r²SCAN", "starting_structure": "a calculated one from the Materials Project", "slab": {"atoms": 18, "thickness_A": 15.2, "surface_cell": {"a": 3.38, "b": 9.56, "gamma": 90.0}}}, "ground_state": {"method": "r²SCAN", "program": "dft", "energy_above_hull_meV_per_atom": 246, "magnetic_order": "none"}, "notes_on_the_results": {"notes": ["More than 3.5 Å below the face, neighbouring atoms move 2.3 Å against each other as the slab relaxes, so it may no longer be a piece of this crystal. So its figures are unreliable, and none is given as a value.", "The remaining notes are on the crystal's structure and ground state.", "The crystal's relaxation began in space group Immm with 1 atom in the primitive cell, and ended within 0.03 Å of the higher symmetry of space group Fm-3m.", "Started from a learned potential's guess instead, DFT relaxes the crystal into another form, with space group I4/mmm and 27.22 Å³ per atom, which is 16 meV per atom lower.", "Another structure of this formula, a measured one (COD 9008568) in space group Fd-3m, lies 246 meV per atom below the crystal."], "on_the_method": {"known_error": "None applies, since it gives no value."}}, "run_times": {"this_property": ["The learned potential PET-OMat, first guess at the structure, which DFT may not use (1 atom): 9 s on 4 vCPUs (AMD EPYC).", "The learned potential PET-OMat, screening and relaxations of candidate slabs, 3 runs (at most 112 atoms): from 18 s (1 face) to 50 s (7 faces) on 16 vCPUs (AMD EPYC), summing to 95 s.", "r²SCAN relaxation in a fixed cell, 4 runs (cell with vacuum): from 7 s (7 atoms, 121 k-points, 4 steps) to 1.8 min (18 atoms, 44 k-points, 23 steps) on 16 vCPUs (AMD EPYC), summing to 2.7 min.", "r²SCAN single point, 5 runs: from 18 s (6 atoms, 256 k-points, cell with vacuum) to 31 s (1 atom, 7,488 k-points) on 4 vCPUs (AMD EPYC), summing to 1.9 min.", "r²SCAN single point, 3 runs: from 15 s (2 atoms, 3,744 k-points) to 35 s (18 atoms, 96 k-points, cell with vacuum) on 16 vCPUs (AMD EPYC), summing to 66 s.", "Together these used 94 vCPU-minutes.", "These runs were for 4 cuts of its faces together."]}}